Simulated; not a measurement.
{"fragment": "Ti(HN(CH3)2)(NH2)Cp", "formula": "TiC7H14N2", "abbreviations": {"Cp": "cyclopentadienyl, C5H5"}, "face": "TiN(100)", "about": "Part of a network of reactions for the thermal atomic layer deposition of TiN on itself. The slab was cut from the crystal at rev-vdW-DF2's lattice (a = 4.230 Å), and is 6.4 Å thick, with its lowest 50% of atoms held and N and Ti outermost. In rev-vdW-DF2 it had the lowest surface energy of 6 endings with the film's own formula, of 6 low-index faces that aren't polar, each in its smallest cell. In rev-vdW-DF2's tests of this slab with Cl, CO and an adatom, a finer k-mesh than the energies' moved an energy of adsorption by up to 0.03 eV (1.4%), a wider cell (where the site was the same) by 0.010 eV (0.5%), and more held layers by 0.12 eV (6.2%), where the percentages are of those energies' mean size. Its low work function can bring the program's warning of density in the vacuum, but 7.5 Å more vacuum moved the energies of NH₃, NH₂ and Br by under 0.001 eV (0.1% of their binding). Vibrations are taken on a rigid slab, so by the reduced mass the stretch of a bond to one of its N, other than H's, can be a quarter or more too low.", "method": "Plane-wave PAW DFT. rev-vdW-DF2 made the structures and vibrations, from starts that learned potentials proposed, and r²SCAN+rVV10, optB88-vdW and RPBE are single points on those structures. optB88-vdW is close kin to rev-vdW-DF2, so their agreement shows little, and RPBE has no dispersion, so it binds large fragments too weakly. A star marks what is adsorbed. Each fragment is alone in its cell on a clean face, where a film that grows is crowded and rough. Energies are electronic, with no zero-point energy unless they say so. The slab is Ti60N60, with its lowest 60 atoms held, in a cell of 1.34 nm² by 25 Å, with a dipole correction. Its k-mesh is 2×2 shifted for structures and 2×2 shifted for energies, which are extrapolated from a Gaussian smearing of 0.2 eV. Each energy had a search for lower electronic states. rev-vdW-DF2's also tested for a magnet, and the other methods have spin only where it found one. Free molecules and solids were relaxed in rev-vdW-DF2 too, in cells and meshes of their own, and each method has one cutoff for them and the slab. Atoms count as bonded within 1.22 times the sum of their covalent radii plus 0.1 Å, and hollows of different stacking aren't told apart. Wavenumbers are with the slab held still, so by the reduced mass the stretch of a bond to one of its atoms is too low, by up to about half where that atom is much the lighter.", "search": "The learned potential PET-MAD relaxed 112 starts, which were made by docking it at random sites. It then tried 96 changes to the lowest. Another learned potential relaxed 144 more starts. DFT relaxed 4 of the proposed structures.", "known_errors": ["Against 9 binding energies of H, O and small molecules on Ru, Rh and Ir, derived from measurements, the mean absolute error was 0.33 eV (29% of the mean size) in rev-vdW-DF2, 0.49 (43%) in r²SCAN+rVV10, 0.33 (29%) in optB88-vdW and 0.29 (25%) in RPBE. In rev-vdW-DF2, all of them were too strong. RPBE's error is mostly that of NH₃ and two alkanes, which it binds too weakly or not at all. In rev-vdW-DF2, 7 differences between them of over 0.2 eV (0.61 on average) were 25% off, and 100% had the right sign. So rev-vdW-DF2 missed our pass mark (0.2 eV and 25%, with differences under 50% off and 85% right in sign). Trends between faces are barely tested. No measured case had a halogen, a precursor or a large ligand, or was on Mo or a compound.", "In all 26 whole reactions that were checked against tabulated enthalpies (of metal halides, carbonyls and RuO₄), all four methods put the way from the gaseous precursor to the film too far uphill, by a mean 1.6 to 1.9 eV a molecule (47% to 57% of the mean size). Their spread doesn't show this error, and how it's shared among the steps is unknown.", "A random 75 early fragments were searched again, about three times as hard and from another seed. In rev-vdW-DF2 that found a state over 0.1 eV lower (3% of a mean formation energy) in 6 of them, by at most 0.8 eV. The larger ones among them had had about 50 to 65 starts on PET-MAD, where later ones have 112."], "first_starts_that_became_something_else_on_PET-MAD": {"Ti(NH2)(Cp)* + HN(CH3)2*": 2, "TiH(cyclo[CCHCHCHCH])(HN(CH3)2)(NH2)*": 2, "Ti(cyclo[CHCHCHCHCHNH2])(HN(CH3)2)*": 1}, "formation_energy_eV": {"reaction": "Ti(solid) + 7 CH4(g) + 2 NH3(g) → Ti(HN(CH3)2)(NH2)(Cp)* + 10 H2(g)", "rev-vdW-DF2": 4.45, "r²SCAN+rVV10": 4.93, "optB88-vdW": 4.13, "RPBE": 7.62, "range": "3.49 eV, 66% of their mean size (0.80 eV without RPBE)", "signs": "agree"}, "in_rev-vdW-DF2": {"bonded": "Ti to 1 N and 4 Ti; N to 1 Ti", "bonds_to_the_slab_Å": {"Ti1–N(s)": [2.03], "Ti1–Ti(s)": [2.95, 2.96, 3.21, 3.31], "N22–Ti(s)": [2.2]}, "own_bonds_Å": {"Ti1–N6": 2.37, "C2–N6": 1.48, "N6–C8": 1.48, "Ti1–C12": 2.42, "Ti1–C14": 2.38, "C12–C14": 1.42, "Ti1–C16": 2.35, "C14–C16": 1.42, "Ti1–C18": 2.37, "C16–C18": 1.43, "Ti1–C20": 2.41, "C12–C20": 1.42, "C18–C20": 1.42, "Ti1–N22": 2.06}, "bader_charge_e": 0.26, "bader_charges_e": {"Ti1": 1.52, "C2": 0.31, "N6": -1.03, "C8": 0.31, "C12": -0.13, "C14": -0.16, "C16": -0.23, "C18": -0.18, "C20": -0.12, "N22": -1.24}, "work_function_eV": {"clean": 3.18, "with_it": 2.68}, "d_band_centre_of_the_bonded_atoms_when_clean_eV": 0.79, "moment_of_the_cell_μB": 1.09, "largest_move_of_a_slab_atom_Å": 0.15, "wavenumbers_cm-1": "51 63 73 90 102 114 132 154 158 193 207 220 255 266 286 313 333 362 378 447 505 537 592 595 597 656 753 765 793 816 825 871 872 905 973 981 995 1004 1034 1042 1051 1101 1110 1171 1221 1227 1340 1354 1384 1409 1410 1413 1420 1430 1445 1450 1455 1505 2904 2918 2986 2989 3025 3025 3028 3111 3117 3124 3138 3146 3362 3441", "poses_and_their_eV_above_it_on_the_structures_mesh": [["Ti to 1 N and 4 Ti; N to 1 Ti", 0.0], ["Ti to 1 N and 4 Ti; N to 1 Ti", 0.05], ["Ti to 1 N and 4 Ti; C to 1 Ti; N to 1 Ti", 0.1]], "structure_Å": "Ti1 0.00 0.00 2.11; C2 1.56 2.63 3.28; H3 2.48 3.25 3.31; H4 1.10 2.65 4.28; H5 0.86 3.07 2.56; N6 1.86 1.24 2.91; H7 2.35 1.24 1.99; C8 2.81 0.66 3.89; H9 3.58 1.39 4.16; H10 2.27 0.35 4.80; H11 3.32 -0.22 3.46; C12 -0.72 0.42 4.38; H13 0.00 0.71 5.15; C14 -1.41 1.31 3.51; H15 -1.37 2.40 3.52; C16 -2.22 0.52 2.65; H17 -3.02 0.91 2.02; C18 -2.02 -0.86 2.99; H19 -2.54 -1.71 2.56; C20 -1.09 -0.90 4.06; H21 -0.69 -1.80 4.53; N22 1.37 -1.54 2.15; H23 1.00 -2.49 2.24; H24 2.22 -1.50 2.72; Ti(s) -2.11 0.96 -0.10; Ti(s) -1.38 -2.02 -0.12; Ti(s) 1.59 -1.28 -0.02; Ti(s) 0.85 1.73 -0.13; N(s) -0.25 -0.14 0.10"}, "run_times": ["a search for a fragment's poses with the learned potential PET-MAD (144 atoms): 879 s on 16 vCPUs (AMD EPYC).", "relaxations with a learned potential, and not DFT (144 atoms): 40 s on one shared H100.", "rev-vdW-DF2 relaxation of a slab, 5 runs (120 to 144 atoms): 53 to 3,183 s each on 16 vCPUs (AMD EPYC, Intel Xeon).", "rev-vdW-DF2 single point on a slab, with a search for lower electronic states, 3 runs (120 to 144 atoms): 85 to 949 s each on 16 vCPUs (AMD EPYC, Intel Xeon).", "r²SCAN+rVV10 single point on a slab, with a search for lower electronic states, 2 runs (120 to 144 atoms): 297 to 595 s each on 16 vCPUs (AMD EPYC, Intel Xeon).", "optB88-vdW single point on a slab, with a search for lower electronic states, 2 runs (120 to 144 atoms): 63 to 506 s each on 16 vCPUs (AMD EPYC, Intel Xeon).", "RPBE single point on a slab, with a search for lower electronic states, 2 runs (120 to 144 atoms): 45 to 814 s each on 16 vCPUs (Intel Xeon).", "rev-vdW-DF2 force constants of an adsorbate by finite differences in the DFT code, 4 runs (144 atoms): 2,064 to 3,761 s each on 16 vCPUs (AMD EPYC, Intel Xeon)."]}